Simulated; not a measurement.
{"material": "amorphous SiO₂/largely crystalline HfO₂ with an oxide layer of 50% B and 50% Ra", "family": "dipole layers between amorphous silica and largely crystalline hafnia", "design": {"dopant": "Ra", "codopant": "B", "share": 50}, "added_cations_1e14_per_cm2": {"B": 3.63, "Ra": 3.63}, "method": "Learned potentials made this structure. NEP89 quenched the two films, and PET-MAD relaxed them, and then, with every mass set to 25 u, melted the middle of the stack at 5000 K, held it at 3200 K for 4.5 ps, cooled it to 1400 K in 9 ps and then to 100 K, and relaxed it. r²SCAN at 500 eV (PAW, Γ point, dipole correction) then relaxed it for up to 12 steps, towards 0.12 eV/Å. Atoms tagged 0 stayed where the potentials put them, and those tagged 2 moved as one body. The undoped stacks' and crystalline oxides' values were calculated beforehand in the DFT code, with the same PAW files. A threshold shift is the vacuum step of a blank, which is the same stack with a layer of HfO₂, less this stack's.", "check_against_measurements": "This method missed its check: for six elements, differences between mean shifts were 0.32 V off, where 0.25 was allowed and predicting no change gives 0.44. That supports a large change's direction, and not its size. The other quantities are unchecked. No measured shift was compared for B. No measured shift was compared for Ra.", "limits": "There is no silicon channel, gate metal or fixed charge, and the layer was put at the interface by hand. The potentials have no explicit long-range electrostatics. PET-MAD's energies favour large dipoles more than r²SCAN's do, so it probably exaggerates differences between layers. The slab's free faces can set its gap. The melt's height is fixed by an assumed volume for each oxide, which the added thickness mostly repeats.", "note": "This is one small glass. Its step scatters from glass to glass by 0.6 to 1.2 V, depending on the layer, so only the mean of many is a prediction. A state's shares are as the DFT code divides it among the atoms, and another division would give other shares.", "zero_of_the_shifts": "The blank only adds HfO₂ to HfO₂, which should shift nothing, yet its vacuum step lies 0.26 ± 0.05 V from that of the stack with no layer, for an unknown cause. So the zero of these shifts is unsure by about that much, and those from the blank were mostly more negative than the measured ones.", "threshold_shift_of_all_cells_V": {"mean": -0.933, "standard_error": 0.08, "cells": 128, "mean_from_the_stack_with_no_layer": -0.669}, "r2SCAN": {"vacuum_step_hafnia_less_silica_eV": -0.563, "slab_gap_eV": 3.847, "highest_filled_state_shares": {"O": 0.9, "Si": 0.0, "Hf": 0.03, "Ra": 0.06, "B": 0.01}, "lowest_empty_state_shares": {"O": 0.7, "Si": 0.26, "Hf": 0.01, "Ra": 0.02, "B": 0.01}, "threshold_shift_V": -1.36, "largest_force_left_eV_per_angstrom": 0.063, "dopants": {"B": {"effective_coordination_number": 2.91, "oxygen_bond_angstrom": 1.371, "share_of_its_oxygens_on_Si": 0.55, "share_of_its_oxygens_on_Hf": 0.18}, "Ra": {"effective_coordination_number": 6.36, "oxygen_bond_angstrom": 2.833, "share_of_its_oxygens_on_Si": 0.25, "share_of_its_oxygens_on_Hf": 0.65}}, "Si_O_Si_bridges": 44, "oxygens_on_one_Si": 8, "O_O_bonds": 0}, "structure_from_the_learned_potentials": {"cell_angstrom": [10.5, 10.5, 29.0], "elements": "O O O O O Si O Si O O O O Si O Si O Si O Si O O O O Si O Si Si Si O Si O O O Si O Si Si O Si Si O O Si O O Si O Si O O O O O O O Si Si O O O O Si O O O O O O Si O O Si O O O O Hf O Hf Hf Hf Hf O O O O O O O Hf O O O O O O Hf O Hf Hf O O O O O O Hf O O O O Hf O Hf O O O Hf O Hf O O O O Hf O O O O O Hf Hf Hf O O Hf Hf O O Hf O Hf Hf Hf Ra O O O O O B O O O Ra B Ra O B B O Ra", "tags": "111010001010100110011111111010010001111111010010001100111010000001000010112111222221212221211121221211112122112121212222221122122212111112112112111111111111111111", "positions_angstrom": [[8.452, 0.62, 11.59], [2.304, 7.645, 9.675], [9.942, 1.375, 13.709], [7.817, 4.798, 7.839], [9.134, 7.009, 12.468], [1.522, 1.25, 6.089], [5.402, 3.393, 7.582], [4.64, 0.647, 6.22], [3.331, 6.748, 14.149], [2.52, 8.545, 5.269], [4.275, 4.264, 9.649], [1.077, 5.396, 6.569], [4.655, 0.144, 9.28], [9.558, 6.74, 7.801], [8.636, 4.002, 6.683], [9.558, 0.976, 9.205], [2.045, 6.834, 11.051], [3.071, 0.876, 5.975], [10.462, 2.067, 8.442], [1.43, 5.325, 10.785], [1.052, 7.703, 12.082], [7.312, 7.054, 8.812], [4.534, 1.036, 14.071], [7.974, 6.347, 11.541], [3.487, 6.641, 11.749], [10.044, 8.34, 12.119], [5.998, 1.488, 14.776], [1.106, 8.886, 5.986], [7.158, 5.142, 12.25], [4.436, 5.568, 5.587], [0.708, 10.421, 5.526], [0.601, 3.038, 9.625], [4.964, 9.688, 5.586], [10.241, 6.297, 6.381], [1.336, 2.779, 5.483], [6.861, 8.34, 9.69], [4.338, 3.0, 10.708], [7.87, 9.583, 9.414], [8.733, 0.419, 13.186], [8.979, 10.382, 10.23], [5.429, 3.537, 11.787], [8.857, 5.608, 10.334], [2.011, 4.146, 6.115], [9.981, 9.184, 10.736], [1.316, 8.785, 7.613], [4.153, 4.334, 8.067], [7.334, 0.659, 14.01], [5.995, 3.208, 6.058], [0.04, 7.7, 5.603], [4.352, 5.691, 7.208], [0.56, 3.372, 14.899], [9.493, 9.404, 13.275], [7.597, 3.036, 5.952], [9.241, 5.176, 5.714], [3.094, 10.146, 9.272], [1.345, 3.686, 10.915], [0.74, 2.373, 13.607], [9.753, 3.099, 7.424], [7.023, 7.632, 11.187], [5.626, 4.54, 5.193], [3.855, 8.33, 7.508], [4.02, 8.399, 5.878], [4.667, 7.1, 5.142], [5.421, 1.825, 5.454], [1.115, 1.322, 7.634], [5.469, 9.249, 9.677], [2.792, 3.655, 7.469], [5.012, 0.698, 7.804], [2.661, 8.774, 8.53], [3.067, 4.83, 5.073], [4.771, 1.49, 10.233], [8.626, 5.834, 8.769], [2.734, 7.254, 16.717], [1.764, 2.536, 16.752], [2.305, 1.973, 23.925], [2.258, 8.296, 20.009], [3.934, 9.463, 19.831], [5.799, 6.163, 16.386], [7.554, 8.371, 23.498], [2.303, 5.785, 22.403], [0.554, 8.372, 23.501], [0.555, 3.121, 23.5], [7.555, 6.898, 22.11], [9.385, 8.296, 20.0], [0.554, 9.623, 21.916], [9.312, 0.322, 20.229], [0.555, 1.65, 22.111], [5.805, 7.226, 23.924], [0.555, 4.372, 21.918], [5.86, 6.423, 18.319], [9.302, 9.665, 23.872], [2.793, 2.984, 11.18], [2.316, 0.33, 20.215], [0.617, 5.54, 18.29], [9.303, 1.973, 23.924], [0.559, 8.109, 18.19], [4.055, 8.371, 23.502], [7.553, 1.648, 22.11], [5.841, 1.394, 18.323], [5.804, 5.784, 22.402], [0.542, 3.283, 12.281], [2.322, 5.479, 20.315], [5.809, 2.839, 19.997], [7.699, 5.302, 18.266], [2.304, 7.224, 23.927], [7.29, 7.846, 18.669], [5.803, 0.535, 22.4], [9.304, 7.224, 23.926], [5.811, 10.492, 20.099], [2.15, 2.995, 19.659], [4.052, 4.371, 21.919], [0.558, 9.465, 19.744], [7.554, 9.622, 21.914], [2.331, 6.826, 18.562], [4.052, 9.621, 21.917], [4.18, 2.636, 18.11], [2.302, 9.666, 23.875], [2.303, 0.536, 22.401], [0.554, 6.899, 22.111], [9.304, 0.536, 22.399], [5.804, 1.975, 23.925], [5.803, 4.416, 23.877], [4.504, 7.878, 18.796], [7.464, 2.652, 18.144], [7.554, 3.12, 23.501], [4.054, 1.649, 22.112], [5.828, 5.402, 20.192], [4.054, 6.897, 22.114], [7.552, 4.372, 21.917], [2.301, 4.416, 23.877], [7.554, 4.01, 19.787], [9.304, 5.785, 22.402], [7.711, 9.432, 19.812], [9.475, 2.994, 19.718], [3.944, 0.094, 18.156], [2.431, 1.476, 18.364], [4.075, 3.999, 19.784], [9.304, 4.414, 23.874], [0.556, 0.464, 18.244], [9.202, 1.5, 18.401], [5.804, 9.666, 23.874], [0.564, 4.326, 19.866], [9.309, 6.821, 18.458], [4.054, 3.12, 23.502], [8.082, 4.726, 15.575], [9.866, 2.592, 16.788], [9.312, 5.5, 20.276], [9.225, 6.892, 16.522], [5.02, 5.485, 13.135], [6.161, 3.072, 14.746], [3.89, 6.339, 13.032], [7.693, 0.132, 18.209], [2.724, 10.207, 14.951], [2.213, 1.699, 13.718], [0.744, 8.264, 15.526], [5.834, 4.704, 12.37], [4.737, 8.64, 15.645], [3.952, 5.327, 18.303], [0.562, 2.818, 16.198], [3.145, 0.773, 14.286], [5.894, 0.94, 16.306], [3.806, 4.471, 15.695]]}, "structure_after_r2SCAN": {"cell_angstrom": [10.5, 10.5, 29.0], "elements": "O O O O O Si O Si O O O O Si O Si O Si O Si O O O O Si O Si Si Si O Si O O O Si O Si Si O Si Si O O Si O O Si O Si O O O O O O O Si Si O O O O Si O O O O O O Si O O Si O O O O Hf O Hf Hf Hf Hf O O O O O O O Hf O O O O O O Hf O Hf Hf O O O O O O Hf O O O O Hf O Hf O O O Hf O Hf O O O O Hf O O O O O Hf Hf Hf O O Hf Hf O O Hf O Hf Hf Hf Ra O O O O O B O O O Ra B Ra O B B O Ra", "tags": "111010001010100110011111111010010001111111010010001100111010000001000010112111222221212221211121221211112122112121212222221122122212111112112112111111111111111111", "positions_angstrom": [[8.861, 0.632, 11.62], [2.35, 7.588, 9.617], [10.376, 1.278, 13.752], [7.817, 4.798, 7.839], [9.238, 6.996, 12.4], [1.522, 1.25, 6.089], [5.402, 3.393, 7.582], [4.64, 0.647, 6.22], [3.625, 6.894, 13.998], [2.52, 8.545, 5.269], [4.36, 4.257, 9.636], [1.077, 5.396, 6.569], [4.696, 0.103, 9.278], [9.558, 6.74, 7.801], [8.636, 4.002, 6.683], [9.584, 0.902, 9.12], [2.173, 6.735, 10.984], [3.071, 0.876, 5.975], [10.462, 2.067, 8.442], [1.539, 5.234, 10.718], [1.207, 7.576, 12.039], [7.348, 7.06, 8.829], [4.988, 0.928, 14.081], [8.053, 6.306, 11.547], [3.633, 6.531, 11.612], [10.231, 8.26, 12.07], [6.453, 1.37, 14.763], [1.106, 8.886, 5.986], [7.291, 5.069, 12.243], [4.436, 5.568, 5.587], [0.708, 10.421, 5.526], [0.596, 2.987, 9.656], [4.964, 9.688, 5.586], [10.241, 6.297, 6.381], [1.336, 2.779, 5.483], [6.891, 8.312, 9.755], [4.466, 2.949, 10.654], [7.893, 9.574, 9.589], [9.155, 0.357, 13.204], [9.139, 10.327, 10.241], [5.594, 3.45, 11.701], [8.913, 5.584, 10.309], [2.011, 4.146, 6.115], [10.127, 9.078, 10.663], [1.316, 8.785, 7.613], [4.153, 4.334, 8.067], [7.758, 0.542, 13.995], [5.995, 3.208, 6.058], [0.04, 7.7, 5.603], [4.352, 5.691, 7.208], [1.223, 3.196, 14.922], [9.85, 9.329, 13.255], [7.597, 3.036, 5.952], [9.241, 5.176, 5.714], [3.121, 10.131, 9.278], [1.46, 3.603, 10.895], [1.213, 2.222, 13.606], [9.753, 3.099, 7.424], [7.033, 7.55, 11.22], [5.626, 4.54, 5.193], [3.855, 8.33, 7.508], [4.02, 8.399, 5.878], [4.667, 7.1, 5.142], [5.421, 1.825, 5.454], [1.115, 1.322, 7.634], [5.494, 9.2, 9.654], [2.792, 3.655, 7.469], [5.012, 0.698, 7.804], [2.661, 8.774, 8.53], [3.067, 4.83, 5.073], [4.896, 1.431, 10.213], [8.626, 5.834, 8.769], [3.426, 6.874, 16.68], [2.483, 2.314, 16.736], [3.071, 1.618, 23.888], [3.02, 7.995, 19.976], [4.688, 9.159, 19.781], [6.517, 5.992, 16.34], [8.321, 8.015, 23.461], [3.069, 5.429, 22.366], [1.321, 8.016, 23.464], [1.321, 2.765, 23.463], [8.321, 6.542, 22.073], [10.138, 7.997, 19.951], [1.32, 9.267, 21.879], [10.059, 0.006, 20.193], [1.321, 1.294, 22.074], [6.572, 6.87, 23.887], [1.321, 4.017, 21.881], [6.597, 6.131, 18.258], [10.069, 9.309, 23.835], [2.904, 2.871, 11.028], [3.081, 0.022, 20.176], [1.36, 5.212, 18.265], [10.07, 1.618, 23.887], [1.32, 7.797, 18.163], [4.821, 8.015, 23.464], [8.32, 1.292, 22.073], [6.577, 1.121, 18.307], [6.57, 5.429, 22.365], [0.841, 3.192, 12.34], [3.078, 5.152, 20.282], [6.564, 2.528, 19.965], [8.423, 4.996, 18.226], [3.07, 6.868, 23.89], [8.033, 7.534, 18.669], [6.57, 0.18, 22.363], [10.07, 6.868, 23.889], [6.563, 10.181, 20.078], [2.876, 2.674, 19.624], [4.818, 4.015, 21.882], [1.314, 9.146, 19.689], [8.32, 9.266, 21.878], [3.059, 6.521, 18.522], [4.819, 9.265, 21.88], [4.906, 2.33, 18.12], [3.068, 9.31, 23.838], [3.07, 0.18, 22.364], [1.321, 6.543, 22.074], [10.071, 0.18, 22.362], [6.57, 1.619, 23.888], [6.57, 4.061, 23.84], [5.247, 7.6, 18.716], [8.207, 2.347, 18.112], [8.32, 2.764, 23.464], [4.821, 1.293, 22.074], [6.584, 5.081, 20.17], [4.82, 6.541, 22.077], [8.318, 4.016, 21.88], [3.068, 4.06, 23.84], [8.306, 3.711, 19.741], [10.071, 5.429, 22.365], [8.46, 9.123, 19.767], [10.232, 2.681, 19.662], [4.669, -0.223, 18.105], [3.164, 1.178, 18.308], [4.815, 3.694, 19.743], [10.07, 4.058, 23.837], [1.302, 0.164, 18.211], [9.944, 1.181, 18.366], [6.571, 9.31, 23.837], [1.311, 4.002, 19.832], [10.059, 6.518, 18.4], [4.821, 2.764, 23.465], [8.722, 4.367, 15.608], [10.584, 2.246, 16.748], [10.061, 5.173, 20.248], [9.942, 6.596, 16.493], [5.106, 5.363, 13.029], [6.619, 2.946, 14.683], [4.078, 6.328, 12.914], [8.432, -0.179, 18.156], [3.194, 10.147, 15.043], [2.659, 1.484, 13.569], [1.44, 8.036, 15.407], [5.974, 4.613, 12.314], [5.321, 8.511, 15.734], [4.718, 5.03, 18.286], [1.272, 2.555, 16.191], [3.607, 0.648, 14.285], [6.493, 0.775, 16.276], [4.357, 4.404, 15.655]]}, "run_times": ["melt and quench of 2 cells with the learned potential PET-MAD, 64 runs (162 atoms): 3,363 to 5,382 s each on 4 vCPUs (AMD EPYC).", "r²SCAN relaxation, 128 runs (162 atoms): 277 to 1,927 s each on 16 vCPUs (AMD EPYC, Intel Xeon).", "HSE06 single point, 4 runs (162 atoms): 402 to 919 s each on 16 vCPUs (AMD EPYC, Intel Xeon)."]}